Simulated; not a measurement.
{"formula": "LaNiAl4", "space_group": "Cmcm", "property": "plasma frequency and Fermi velocity", "method": {"name": "r²SCAN", "program": "The DFT code and BoltzTraP2 26.3.1", "known_error": "In our tests on 28 metals, its plasma frequencies missed the measured ones by 13% in the median and were mostly too high, most of all in the magnets Fe and FeSn, at 1.7 and 2.6 times the measured."}, "notes": ["BoltzTraP2 interpolated the bands from 1122 irreducible k-points. The sums over the Fermi surface are at 300 K, without spin–orbit coupling. The plasma frequency is Drude's, unscreened. All electrons are taken to have one mean free path λ, which isn't calculated. Correlations that make electrons heavier are left out."], "caution": "The crystal's structure or ground state is in some doubt; see the notes after the results.", "structure": {"cell": {"a": 4.145, "b": 15.921, "c": 6.676}, "sites": [["La", "4c", 0, 0.3857, 0.25], ["Ni", "4c", 0, 0.7255, 0.25], ["Al", "4a", 0, 0, 0], ["Al", "4c", 0, 0.5809, 0.25], ["Al", "8f", 0, 0.1932, 0.0555]], "relaxed_in": "r²SCAN", "starting_structure": "a calculated one from the Alexandria database"}, "values": {"plasma_frequency_eV": 4.05, "rms_fermi_velocity_1e5_m_per_s": 5.72, "resistivity_times_mean_free_path_1e-16_ohm_m2": 18.7, "lowest_plasma_frequency_eV": 3.11, "highest_plasma_frequency_eV": 4.84, "resistivity_times_mean_free_path_along_best_axis_1e-16_ohm_m2": 13.1, "resistivity_times_mean_free_path_along_worst_axis_1e-16_ohm_m2": 30.9}, "ground_state": {"method": "r²SCAN", "program": "dft", "energy_above_hull_meV_per_atom": 33, "magnetic_order": "none"}, "notes_on_the_results": {"notes": ["The plasma frequency is 4.84 eV along a, 4.01 along c and 3.11 along b, with a root mean square of 4.05. On their own k-mesh, these sums have 0.35 states per eV and atom at the Fermi level.", "The resistivity times λ is 13.1 × 10⁻¹⁶ Ω m² along a, 19.4 along c and 30.9 along b, with a harmonic mean of 18.7.", "The remaining notes are on the crystal's structure and ground state.", "Learned potentials relaxed some other structures of this formula and put them higher, and DFT didn't calculate them, so one may still be lower."]}, "run_times": {"this_property": ["r²SCAN single point with band energies, 7 runs (12 atoms, 240 k-points): from 11 s (bands at 80 k-points) to 26 s (bands at 1,122 k-points) on 16 vCPUs (AMD EPYC), summing to 1.9 min.", "BoltzTraP2, band interpolation and Boltzmann transport, 4 runs (12 atoms, 7 bands): from 5 s (80 irreducible k-points) to 12 s (1,122 irreducible k-points) on 4 vCPUs (AMD EPYC), summing to 30 s.", "Together these used 32 vCPU-minutes."]}}